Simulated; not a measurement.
{"formula": "GaS", "space_group": "R-3m", "property": "point defect", "of": {"defect": "interstitial H"}, "method": {"name": "HSE06 supercell at one k-point, with the atoms held where r²SCAN+rVV10 left them after a search in PBEsol, and corrected for its size", "program": "VASP 6.6.1, with our DFT code for the band gap and the permittivities, and pydefect 0.10.1 for the correction", "known_error": "Hydrogen's levels were 0.09 eV from measured ones on average in eight semiconductors."}, "notes": ["Charges from +1 to −1 were calculated, in a supercell of 48 atoms whose images lie 10.8 Å apart. There, at one mean-value k-point, away from Γ, VASP relaxed 13 defect structures with PBEsol, and then, with r²SCAN+rVV10, the best at each charge that the defect held. A relaxation stops, often at its first step in the second functional, once it is predicted to gain under 4 meV more in the first or 8 meV in the second, and that gain is counted. One that runs out of steps may have up to 50 meV left. The size correction (after Kumagai and Oba) uses a static permittivity of 5.4 to 9.5 by axis.", "Only the nearest neighbours are listed, so longer bonds may be left out.", "The remaining notes are on the crystal's structure and ground state.", "A real form can lie above another if it is made at high pressure or temperature. DFT can also misrank two forms, as r²SCAN puts rutile above anatase, and hcp Co above bcc.", "The gap in r²SCAN+rVV10 is typically 20 to 30% too narrow, by our tests."], "caution": "Some of these results are doubtful; see the notes after them.", "values": {"host_band_gap_eV": 2.42, "stable_charges": [1, -1], "transition_levels": [{"charges": "+1/-1", "above_valence_band_eV": 1.25, "below_conduction_band_eV": 1.16}]}, "structure": {"cell": {"a": 3.588, "c": 23.256}, "sites": [["Ga", "6c", 0, 0, 0.0523], ["S", "6c", 0, 0, 0.2351]], "relaxed_in": "r²SCAN+rVV10", "starting_structure": "a calculated one from the Materials Project"}, "ground_state": {"method": "r²SCAN+rVV10", "program": "our DFT code", "energy_above_hull_meV_per_atom": 6, "magnetic_order": "none"}, "notes_on_the_results": {"notes": ["VASP then ran HSE06 on three of the defect's structures and on the perfect cell, with the atoms held. Those are the states that were stable in r²SCAN or might become so, and the hybrid hasn't tested any other charge. The valence-band top is the perfect cell's highest level, moved by r²SCAN's step from its k-point to the true top, and the gap of 2.4 eV is HSE06's by our DFT code.", "As the Fermi level rises through the gap, the defect's charge goes from +1 to −1. (+1/−1) lies 1.25 eV above the valence-band top and 1.16 eV below the conduction-band bottom. It takes more than one electron at once (negative U), and there the charge 0 lies 0.73 eV higher.", "Counting from the valence-band top, the study from r²SCAN+rVV10's energies, in the same gap, has (+1/−1) at 1.17 eV.", "At a charge of +1, it has 2 Ga at 1.68 Å. At a charge of −1, it has 3 Ga at 1.92 to 1.96 Å.", "HSE06 often makes so wide a gap too narrow, by a few tenths of an eV or, in the widest, by over 2 eV, so levels may lie further from one edge or both than is given, and one just inside the true gap may be missed.", "The remaining notes are on the crystal's structure and ground state.", "The crystal lies 6 meV per atom above another structure of this formula, a measured one (COD 9008966) in space group P6_3/mmc."]}, "run_times": {"this_property": ["Our DFT code, r²SCAN single point, 2 runs (4 atoms): 3 s (100 k-points) and 9 s (512 k-points) on 4 vCPUs (Intel Xeon).", "Our DFT code, r²SCAN single point with band energies, 3 runs (4 atoms): from 3 s (100 k-points, bands at 25 k-points) to 5 s (100 k-points, bands at 94 k-points) on 4 vCPUs, summing to 11 s.", "Our DFT code, HSE06 single point with band energies (4 atoms, 100 k-points, bands at 2 k-points): 8 s on 16 vCPUs (AMD EPYC).", "Our DFT code, r²SCAN DFPT Γ-point phonons, permittivity and Born charges with their ground state (4 atoms, 242 k-points, 512-point k-mesh for the density and further k-points of its own for the field's response): 44 s on 4 vCPUs (Intel Xeon 6975P-C).", "pydefect, finite-size charge corrections, 15 runs: 2 to 3 s each on 4 vCPUs (AMD EPYC), summing to 32 s.", "Its runs, timed or not, include those on the perfect crystal, and the semilocal search for the defect's structures."]}}